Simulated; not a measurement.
{"formula": "Co2P2O7", "space_group": "P-1", "property": "lattice thermal conductivity", "of": {"temperature_K": 300}, "method": {"name": "harmonic phonons by finite displacements in r²SCAN+U", "program": "Our DFT code for the forces and phonopy 4.13 for the interpolation, with our own scripts for the force constants and sums", "known_error": "In our tests of r²SCAN, 11 of 136 crystals with a measured structure had an imaginary mode, and in 7 crystals whose lowest mode was at 20i to 73i cm⁻¹, VASP's lay within 9 cm⁻¹ of it."}, "notes": ["Wavevectors q are in the reciprocal axes of the conventional cell.", "The remaining notes are on the crystal's structure and ground state.", "The crystal's structure is within 0.1 Å of space group C2/m.", "In our tests on oxides, the gap in r²SCAN with a U missed measured ones by 0.5 eV on average, and was about as often too wide as too narrow.", "r²SCAN+U can choose the wrong magnetic order, or give one to a crystal that really has none.", "With a U, an order of the d orbitals can distort a crystal far more than it really does."], "caution": "Some of these results are doubtful; see the notes after them.", "structure": {"cell": {"a": 4.496, "b": 5.278, "c": 5.306, "alpha": 103.89, "beta": 97.86, "gamma": 98.05}, "sites": [["Co", "2i", 0.4953, 0.3082, 0.6871], ["P", "2i", 0.0926, 0.7794, 0.7838], ["O", "1a", 0, 0, 0], ["O", "2i", 0.2126, 0.379, 0.376], ["O", "2i", 0.2757, 0.6174, 0.9259], ["O", "2i", 0.2803, 0.9233, 0.6241]], "relaxed_in": "r²SCAN+U (U = 2.3 eV on Co)", "starting_structure": "a calculated one from the Materials Project"}, "values": {"conductivity_W_per_m_K": null}, "ground_state": {"method": "r²SCAN+U", "program": "our DFT code", "energy_above_hull_meV_per_atom": 8, "magnetic_order": "antiferromagnetic"}, "notes_on_the_results": {"notes": ["No conductivity was calculated, since the Boltzmann equation needs every phonon to be real.", "There are imaginary modes at 1 of the 8 wavevectors that were calculated. The lowest calculated mode is 18i cm⁻¹ at q = (1/2, 1/2, 1/2). It has 80% of its kinetic energy on O and 12% on Co. O moves furthest. So the crystal would probably distort at 0 K, unless zero-point motion prevents it. Heat can make such a structure stable, which harmonic phonons can't show.", "Its d or f orbitals are ordered, and how its modes split depends on which of their states the search found.", "The remaining notes are on the crystal's structure and ground state.", "The crystal's relaxation began in space group C2/m with 11 atoms in the primitive cell, and didn't keep that symmetry.", "The crystal lies 8 meV per atom above another structure of this formula, a measured one (COD 2006658) in space group P2_1/c."]}, "run_times": {"this_property": ["Our DFT code, r²SCAN+U single point, 163 runs (spin-polarised): from 16 s (22 atoms, 64 k-points) to 85 s (44 atoms, 32 k-points) on 16 vCPUs, summing to 1.8 h.", "Our DFT code, PBEsol+U single point, 4 runs (22 atoms, spin-polarised): from 11 s (24 k-points, light settings) to 20 s (40 k-points) on 4 vCPUs (AMD EPYC), summing to 63 s.", "Our DFT code, PBEsol+U search for the lowest filling of the orbitals, 2 runs (22 atoms, 12 k-points, spin-polarised, light settings): 10 to 48 s each on 4 vCPUs (AMD EPYC).", "Our DFT code, PBEsol+U relaxation, 2 runs (22 atoms, spin-polarised): 23 s (40 k-points, 7 steps) and 34 s (168 k-points, 2 steps) on 16 vCPUs.", "Our DFT code, PBEsol+U single point with band energies, 3 runs (22 atoms, 168 k-points, spin-polarised): from 20 s (bands at 15 k-points) to 37 s (bands at 171 k-points) on 16 vCPUs (AMD EPYC), summing to 83 s.", "Our DFT code, PBEsol+U DFPT permittivity and Born charges with their ground state (22 atoms, 40 k-points, 96-point k-mesh for the field's response in a reduced basis, spin-polarised): 3.8 min on 16 vCPUs (AMD EPYC).", "phonopy, phonon spectrum and thermal properties from given force constants (11 atoms): 6 s on 4 vCPUs (AMD EPYC).", "phonopy, phonon density of states from given force constants (11 atoms): 3 s on 4 vCPUs (AMD EPYC).", "Together these used 30 vCPU-hours."]}}